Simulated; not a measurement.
{"formula": "CuBr", "space_group": "F-43m", "property": "the elastic constants, and the bulk, shear and Young's moduli", "method": {"name": "small strains, starting from the crystal as relaxed in OFR2", "program": "VASP 6.6.1", "run_in": "OFR2", "as_run": ["VASP strained the relaxed crystal, in OFR2."], "in_general": "The cell is strained slightly along each independent direction, its atoms are relaxed, and the elastic constants are read from the stresses, in the ground state's own method and magnetic order. The moduli are Hill's means for a dense polycrystal at 0 K. They say how a perfect crystal gives at first, and nothing of when it yields or breaks. Our DFT code, VASP or ABINIT gives the forces and stresses, and our own scripts fit the constants to them. Outside our DFT code they also relax the atoms, and they correct VASP's stress for its cutoff."}, "notes": ["VASP strained the relaxed crystal, in OFR2."], "structure": {"cell": {"a": 5.587}, "sites": [["Cu", "4a", 0, 0, 0], ["Br", "4c", 0.25, 0.25, 0.25]], "relaxed_in": "OFR2", "starting_structure": "a measured one from the Crystallography Open Database"}, "values": {"bulk_modulus_in_GPa": 57, "shear_modulus_in_GPa": 11, "Young's_modulus_in_GPa": 32}, "notes_on_the_results": {"notes": ["Elastic constants in GPa (atoms relaxed under strains of about 1%): C₁₁ = 65.2, C₁₂ = 52.8, C₄₄ = 16.6.", "A polycrystal, by Hill's mean: bulk modulus 56.9 GPa, shear modulus 11.2 GPa, Young's modulus 31.5 GPa, Poisson's ratio 0.41."]}, "run_times": {"this_calculation": ["The learned potential PET-OMat, finite-difference Hessian to precondition DFT's relaxation, 2 runs (2 atoms): 9 s each on 4 vCPUs (AMD EPYC).", "VASP, OFR2 relaxation in a fixed cell for the elastic constants, 2 runs (2 atoms, 11×11×11 k-mesh, 3 steps): 63 s each on 16 vCPUs (AMD EPYC).", "Together these used 35 vCPU-minutes."]}}